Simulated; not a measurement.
{"formula": "Pr2Ti2O5S2", "space_group": "I4/mmm", "property": "elastic stiffness", "method": {"name": "r²SCAN, from the stresses under strains of about 1% with the atoms relaxed, at 0 K", "program": "our DFT code", "known_error": "In our tests of r²SCAN on semiconductors and insulators without moments, the bulk modulus was typically 6% from the measured one (167 crystals), and the shear modulus 4%, mostly too high (57)."}, "notes": ["The constants are the independent ones, in Voigt's notation, with x along a and y in the plane of a and b.", "The first three moduli are a polycrystal's, as Hill's means of Reuss's and Voigt's bounds, and they give the sound speeds and the Debye temperature. The hydrostatic bulk modulus is a single crystal's, in the limit of zero pressure. The minimum conductivity is Cahill's estimate of what vibrations alone would carry in the same solid fully disordered, at high temperature, and isn't the crystal's.", "An elastically stable crystal can still have unstable vibrations.", "With 4f held in the core, any softening from those electrons' order or their response to a strain is left out. In our tests on 19 such crystals of trivalent lanthanides, eight of them elements, the bulk modulus was typically 4% from the measured one.", "The remaining notes are on the crystal's structure and ground state.", "Pr is calculated as trivalent, with its 4f electrons held in the core, so their moment and levels are left out. Its PAW file is pslibrary's, regenerated with an added f projector that was set by agreement with VASP.", "Pr's filled 4f level can really lie above the anions' bands, and narrow the gap greatly.", "The gap in r²SCAN is typically 20 to 30% too narrow, by our tests."], "values": {"bulk_modulus_GPa": 133, "shear_modulus_GPa": 59.4, "young_modulus_GPa": 155, "poisson_ratio": 0.31, "elastically_stable": true, "elastic_constants_GPa": {"C11": 248, "C12": 90.8, "C13": 95.1, "C33": 160, "C44": 41.0, "C66": 116}, "density_g_per_cm3": 4.95, "hydrostatic_bulk_modulus_GPa": 130, "bulk_modulus_bounds_GPa": [130, 135], "shear_modulus_bounds_GPa": [54.0, 64.7], "universal_anisotropy_index": 1.0, "bulk_over_shear_modulus": 2.23, "young_moduli_along_x_y_z_GPa": [185, 185, 107], "linear_compressibilities_along_x_y_z_per_TPa": [1.8, 1.8, 4.1], "longitudinal_sound_speed_km_per_s": 6.54, "transverse_sound_speed_km_per_s": 3.46, "mean_sound_speed_km_per_s": 3.87, "debye_temperature_K": 458, "minimum_lattice_thermal_conductivity_W_per_m_K": 1.2}, "structure": {"cell": {"a": 3.866, "c": 23.421}, "sites": [["Pr", "4e", 0, 0, 0.3351], ["Ti", "4e", 0, 0, 0.0765], ["O", "2a", 0, 0, 0], ["O", "8g", 0, 0.5, 0.0949], ["S", "4e", 0, 0, 0.2029]], "relaxed_in": "r²SCAN", "starting_structure": "a measured one from the Crystallography Open Database"}, "ground_state": {"method": "r²SCAN", "program": "our DFT code", "energy_above_hull_meV_per_atom": 0, "magnetic_order_without_4f_moments": "none"}, "run_times": {"this_property": ["Our DFT code, r²SCAN relaxation in a fixed cell for the elastic constants, 4 runs (11 atoms, 128 k-points): from 14 s (5 steps) to 26 s (7 steps) on 16 vCPUs (AMD EPYC), summing to 75 s.", "Our DFT code, r²SCAN relaxation in a fixed cell for the elastic constants (11 atoms, 128 k-points, 3 steps): 15 s on 4 vCPUs (AMD EPYC).", "Together these used 21 vCPU-minutes."]}}